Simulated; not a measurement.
{"formula": "Rb2TiMoN4", "space_group": "I-4", "property": "electric field gradients and quadrupole couplings", "method": {"name": "r²SCAN", "program": "dft", "known_error": "In our tests on 74 crystals, 83 quadrupole couplings of various elements lay typically 10% from the measured ones, and within 25% four times in five, though small ones can be far off."}, "notes": ["The gradients are for atoms at rest. Vzz is the tensor's principal value of largest size. A coupling is the size of eQVzz/h, for the isotope's tabulated quadrupole moment Q (Stone, IAEA, INDC(NDS)-0833, 2021). A site's number counts its element's sites in the structure's order.", "The remaining notes are on the crystal's structure and ground state.", "The gap in r²SCAN is typically 20 to 30% too narrow, by our tests."], "structure": {"cell": {"a": 5.913, "c": 8.458}, "sites": [["Rb", "2a", 0, 0, 0], ["Rb", "2c", 0, 0.5, 0.25], ["Ti", "2b", 0, 0, 0.5], ["Mo", "2d", 0, 0.5, 0.75], ["N", "8g", 0.0787, 0.2545, 0.6261]], "relaxed_in": "r²SCAN", "starting_structure": "a calculated one from the Open Quantum Materials Database"}, "values": {"sites": {"Rb1": {"Vzz_1e21_V_per_m2": 2.35, "asymmetry": 0.0, "isotope": "87Rb", "quadrupole_coupling_size_MHz": 7.6, "highest_NQR_line_MHz": 3.8}, "Rb2": {"Vzz_1e21_V_per_m2": 2.04, "asymmetry": 0.0, "isotope": "87Rb", "quadrupole_coupling_size_MHz": 6.58, "highest_NQR_line_MHz": 3.29}, "Ti": {"Vzz_1e21_V_per_m2": 1.04, "asymmetry": 0.0, "isotope": "49Ti", "quadrupole_coupling_size_MHz": 6.24, "highest_NQR_line_MHz": 1.34}, "Mo": {"Vzz_1e21_V_per_m2": 1.26, "asymmetry": 0.0, "isotope": "95Mo", "quadrupole_coupling_size_MHz": 0.669, "highest_NQR_line_MHz": 0.201}, "N": {"Vzz_1e21_V_per_m2": -1.52, "asymmetry": 0.36, "Vzz_axis": "towards a neighbouring Ti", "isotope": "14N", "quadrupole_coupling_size_MHz": 0.753, "highest_NQR_line_MHz": 0.632}}}, "ground_state": {"method": "r²SCAN", "program": "dft", "energy_above_hull_meV_per_atom": 0, "magnetic_order": "none"}, "notes_on_the_results": {"notes": ["By Löwdin's projections, N's p orbital along the axis of Vzz holds 1.37 electrons, and the two across it 1.45 each on average. These counts move charge from anions to cations, so they compare only between sites with like neighbours, and to about 0.03 electron. In our tests an imbalance of under 0.2 electron followed the gradient poorly."]}, "run_times": {"this_property": ["r²SCAN single point with electric field gradients (8 atoms, 245 k-points): 15 s on 4 vCPUs (Intel Xeon).", "r²SCAN single point (8 atoms, 245 k-points): 22 s on 4 vCPUs (Intel Xeon).", "Together these used 2.5 vCPU-minutes."]}}